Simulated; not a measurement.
{"formula": "Y2Cu3Sn6", "space_group": "I4mm", "property": "orbital make-up of the electronic states", "method": {"name": "r²SCAN, with Löwdin's projections of the states", "program": "our DFT code", "known_error": "In our tests on 61 crystals, our DFT code and VASP agreed within 0.05 eV on a centre and 1 point on a share nine times in ten, but another choice of orbitals often changes a share by 10 to 60% of itself, and typically moves a centre by 0.1 eV, or by 0.3 for an early metal's d and 0.7 for a metal's p."}, "notes": ["Our DFT code projects the states on free atoms' orbitals, made orthogonal by Löwdin's method, and our own script averages over energy, so counts and shares are approximate.", "A shell's centre is the mean energy of the middle 80% of its filled states, over all its element's atoms, and its marks are the means around their 10% and 90% points. Its count includes its share of the bonds, so a formally empty shell has one too.", "Energies are from the Fermi level, and states are counted down to −12 eV, or −17 for Y 4d, Sn 5s and Sn 5p. A shell may have gaps between its marks, so its centre is a mean and needn't be a level. Weight in a distant band can pull a mark far out, and the centre too.", "Densities of states are of both spins, and are converged to about 5%, except beside narrow peaks and in dips. Those at the Fermi level are averaged over about 0.1 eV, so beside a steep edge they take in its tail.", "The rest of the states lies in shells that aren't named, such as most elements' outer s, or in no orbital, as between the atoms. Most metals' empty p shells aren't projected on, so their neighbours' counts and shares take in part of that weight.", "The d shell of Y is wide enough to take in part of the neighbours' states, so its weight in the filled states and at the Fermi level can be too high.", "These states are calculated without spin–orbit coupling, which would split Sn 5p.", "The remaining notes are on the crystal's structure and ground state.", "r²SCAN puts grey tin, the reference for Sn, about 0.1 eV per atom too far below white tin, the metal (against the real difference in Mehl et al., arXiv:2010.07168). So a metal's formation energy can be about 0.1 eV too high for each Sn atom, as our fit to measured intermetallics also finds, with a wide scatter. That changes its energy above the hull only where elemental Sn is a competing phase."], "values": {"filled_shells": {"Y 4d": {"electrons_per_atom": 2.2, "centre_eV": -2.42, "lower_mark_eV": -7.0, "upper_mark_eV": -0.4}, "Cu 3d": {"electrons_per_atom": 9.7, "centre_eV": -3.56, "lower_mark_eV": -4.4, "upper_mark_eV": -2.6}, "Sn 5s": {"electrons_per_atom": 1.4, "centre_eV": -7.59, "lower_mark_eV": -10.0, "upper_mark_eV": -2.9}, "Sn 5p": {"electrons_per_atom": 2.8, "centre_eV": -3.08, "lower_mark_eV": -7.0, "upper_mark_eV": -0.8}}, "states_at_the_fermi_level_per_eV_per_atom": 0.28, "mean_states_per_eV_per_atom_in_ranges_from_the_fermi_level": {"−1.5 to 0 eV": 0.43, "−0.3 to 0 eV": 0.37, "0 to 0.3 eV": 0.34, "0 to 1.5 eV": 0.36}, "shares_at_the_fermi_level_percent": {"Sn 5p": 51, "Y 4d": 27, "Cu 3d": 8, "Sn 5s": 7, "the rest": 6}, "states_at_the_fermi_level_per_eV_per_atom_of_its_element": {"Y 4d": 0.42, "Cu 3d": 0.078, "Sn 5s": 0.039, "Sn 5p": 0.27}}, "structure": {"cell": {"a": 4.401, "c": 25.454}, "sites": [["Y", "2a", 0, 0, 0], ["Y", "2a", 0, 0, 0.3153], ["Cu", "2a", 0, 0, 0.5535], ["Cu", "4b", 0, 0.5, 0.4037], ["Sn", "2a", 0, 0, 0.4565], ["Sn", "2a", 0, 0, 0.8461], ["Sn", "4b", 0, 0.5, 0.1071], ["Sn", "4b", 0, 0.5, 0.2209]], "relaxed_in": "r²SCAN", "starting_structure": "a guess, made by putting other elements into another crystal's structure, and relaxing or resizing it with learned potentials"}, "ground_state": {"method": "r²SCAN", "program": "our DFT code", "energy_above_hull_meV_per_atom": 36, "magnetic_order": "none"}, "notes_on_the_results": {"notes": ["Within 1.5 eV of the Fermi level the density of states, per eV and atom and averaged over about 0.1 eV, is highest (0.71) at +1.35 eV. Within 1.5 eV of the Fermi level it is lowest (0.17) at +0.95 eV."]}, "run_times": {"this_property": ["Our DFT code, r²SCAN single point with density of states (11 atoms, 8×8×8 k-mesh, 15×15×15 k-mesh for the density of states): 78 s on 16 vCPUs (AMD EPYC)."]}}